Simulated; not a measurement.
{"formula": "Tl4Ce3MnSe8", "space_group": "R-3m", "property": "relaxed structure and formation energy", "method": {"name": "r²SCAN+rVV10", "program": "dft", "known_error": "On compounds with a large volume per atom in our tests, it missed measured formation enthalpies by 0.06 eV per atom and volumes by 1.7% on average. Its competing phases and elements may have used any of our builds. Put on one zero, their energies agreed within 0.13 meV per atom in nine of ten, but about one magnetic run in fifty ended in another state."}, "notes": ["A learned potential took the relaxation's first steps, and DFT finished it. No distortion of lower symmetry was looked for, except any that an order of spins or orbitals brings, so the crystal may be unstable against one.", "The hull is built from a list of measured and predicted phases of these elements, in the same method. Most of those were relaxed by a learned potential and then loosely by DFT, which in a few left the potential's cell as it was.", "In our tests the cohesive energies of 22 transition metals missed by 0.4 eV per atom on average, and a compound carries its elements' errors in proportion.", "Without spin–orbit coupling, which lowers free atoms of Tl, Pb, Bi and Po, the cohesive energy is too high.", "The states at the Fermi level are averaged over about 0.1 eV.", "A label such as Tl1 counts that element's sites, in the structure's order.", "Our list of phases has no other structure of this formula, so none was compared.", "r²SCAN leaves the 4f electron of trivalent Ce at the Fermi level, which can make an insulator a metal. A partly filled 4f shell has several states in r²SCAN, and a calculation can end in one that is up to 0.1 eV per atom above the lowest.", "Without a U, r²SCAN+rVV10 can turn an insulating sulfide or selenide with moments into a metal, as r²SCAN did GaV₄S₈ in our tests, though most such metals had no gap in HSE06 either.", "r²SCAN+rVV10 can give a metal moments that are too large, or that the real one lacks, and can choose the wrong order.", "The moment on Ce is the spin alone, without the orbital moment, which opposes the spin and is usually larger."], "caution": "Some of these results are doubtful; see the notes after them.", "values": {"formation_energy_eV_per_atom": -1.33, "energy_above_hull_meV_per_atom": 22, "cohesive_energy_eV_per_atom": 4.3, "band_gap_eV": 0.0, "states_at_fermi_level_per_eV_per_atom": 0.89, "unenhanced_sommerfeld_coefficient_mJ_per_K2_per_mol_of_atoms": 2.1, "density_g_per_cm3": 6.86, "volume_Å3_per_atom": 29.14, "magnetic_order": "antiferromagnetic", "kind_of_order_is_decided_in_this_method": false, "net_moment_μB_per_formula_unit": 0.0, "dimensions_of_bonding": 3, "is_polar": false, "nearest_neighbours_Å": {"Mn–Se": 2.81, "Ce–Se": 2.92, "Tl–Se": 3.26}, "neighbours": {"Tl1": "6 Se at 3.38 Å [TlSe₆ octahedron, angles 80 to 100°]", "Tl2": "6 Se (2 at 3.26 and 4 at 3.28 Å) [TlSe₆ octahedron, angles 76 to 104°]", "Ce": "6 Se at 2.92 Å [CeSe₆ octahedron, angles 84 to 96°]", "Mn": "6 Se at 2.81 Å [MnSe₆ octahedron]", "Se1": "3 Ce at 2.92 Å and 3 Tl at 3.26 Å", "Se2": "1 Mn at 2.81 Å, 2 Ce at 2.92 Å and 3 Tl (2 at 3.28 and 1 at 3.38 Å)"}, "lowest_mixture_of_other_formulas": [{"formula": "TlCeSe2", "space_group": "R-3m", "share_of_atoms": 0.75, "formation_energy_eV_per_atom": -1.577, "structure_is_by_analogy": true}, {"formula": "TlMnSe2", "space_group": "R-3m", "share_of_atoms": 0.25, "formation_energy_eV_per_atom": -0.674, "structure_is_from": "OQMD"}], "energy_above_that_mixture_meV_per_atom": 22}, "structure": {"cell": {"a": 8.386, "c": 22.963}, "sites": [["Tl", "3a", 0, 0, 0], ["Tl", "9e", 0.5, 0, 0], ["Ce", "9d", 0.5, 0, 0.5], ["Mn", "3b", 0, 0, 0.5], ["Se", "6c", 0, 0, 0.2382], ["Se", "18h", 0.1609, 0.8391, 0.5681]], "relaxed_in": "r²SCAN+rVV10", "before_relaxation": {"source": "a calculated one from the Alexandria database", "space_group": "R-3m", "cell": {"a": 8.466, "c": 23.16}, "sites": [["Tl", "3a", 0, 0, 0], ["Tl", "9e", 0.5, 0, 0], ["Ce", "9d", 0.5, 0, 0.5], ["Mn", "3b", 0, 0, 0.5], ["Se", "6c", 0, 0, 0.2372], ["Se", "18h", 0.1604, 0.8396, 0.567]]}}, "notes_on_the_results": {"notes": ["Through its 6 Se, Tl1 shares edges with 6 Tl and 6 Ce, and corners with 6 Mn. Through its 6 Se, Tl2 shares edges with 6 Tl, 4 Ce and 2 Mn, and corners with 6 Ce. Through its 6 Se, Ce shares edges with 6 Tl, 4 Ce and 2 Mn, and corners with 6 Tl. Through its 6 Se, Mn shares edges with 6 Tl and 6 Ce, and corners with 6 Tl.", "The formation energy is relative to hcp Tl, fcc Ce, antiferromagnetic δ-Mn (lower in r²SCAN+rVV10 than its usual form) and trigonal Se.", "The magnetic order is undecided, since the lowest states are too close to rank with confidence.", "Any gap is under 0.05 eV. Its Fermi level lies less than 0.1 eV below a gap of about 0.7 eV, with 2 holes between them for every 32 atoms.", "Its bands and formation energy have no values with spin–orbit coupling, since the run with it ended with other moments than the run without, which may or may not be the coupling's doing. Those runs have no gap, with the coupling or without it."]}, "run_times": {"relaxation_and_ground_state": ["The learned potential PET-OMat, first guess at the structure, which DFT may not use (16 atoms): 8 s on 4 vCPUs (AMD EPYC).", "r²SCAN+rVV10 single point, 2 runs (16 atoms, spin-polarised): 3.1 min (3×3×3 k-mesh, light settings) and 6.6 min (25 k-points) on 4 vCPUs (Intel Xeon).", "r²SCAN+rVV10 single point, 12 runs (spin-polarised, light settings): from 42 s (16 atoms, 3×3×3 k-mesh) to 31 min (32 atoms, 16 k-points) on 16 vCPUs, summing to 81 min.", "r²SCAN+rVV10 relaxation, 5 runs (spin-polarised): from 4.5 min (16 atoms, 448 k-points, 2 steps) to 32 min (32 atoms, 256 k-points, 2 steps) on 16 vCPUs, summing to 75 min.", "r²SCAN+rVV10 single point, 2 runs (16 atoms, 3×3×3 k-mesh, spin-polarised, light settings): 20 to 23 s each on 16 vCPUs (Intel Xeon).", "r²SCAN+rVV10 single point, with its SCF unconverged (32 atoms, 16 k-points, spin-polarised, light settings): 5.4 min on 16 vCPUs (Intel Xeon).", "r²SCAN+rVV10 single point with band energies (32 atoms, 256 k-points, bands at 35 k-points, spin-polarised): 17 min on 16 vCPUs (Intel Xeon).", "r²SCAN+rVV10 single point with density of states (32 atoms, 25 k-points, 200-point k-mesh for the density of states, spin-polarised): 3.9 min on 16 vCPUs (Intel Xeon).", "r²SCAN+rVV10+SOC single point with density of states (32 atoms, 25 k-points, 200-point k-mesh for the density of states): 45 min on 32 vCPUs (Intel Xeon).", "Together these used 73 vCPU-hours."]}}